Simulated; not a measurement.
{"formula": "Sc2NiAl3", "space_group": "P6_3/mmc", "property": "relaxed structure and formation energy", "method": {"name": "r²SCAN", "program": "dft", "known_error": "On magnetic metals in our tests, it missed measured formation enthalpies by 0.08 eV per atom and volumes by 2% on average. Its competing phases and elements may have used any of our builds. Put on one zero, their energies agreed within 0.13 meV per atom in nine of ten, but about one magnetic run in fifty ended in another state."}, "notes": ["A learned potential took the relaxation's first steps, and DFT finished it. No distortion of lower symmetry was looked for, except any that an order of spins or orbitals brings, so the crystal may be unstable against one.", "The hull is built from a list of measured and predicted phases of these elements, in the same method. Most of those were relaxed by a learned potential and then loosely by DFT, which in a few left the potential's cell as it was.", "In our tests the cohesive energies of 22 transition metals missed by 0.4 eV per atom on average, and a compound carries its elements' errors in proportion.", "The states at the Fermi level are averaged over about 0.1 eV.", "The formation energy is relative to hcp Sc (ferromagnetic in r²SCAN, unlike the real metal; the moments lower that metal by about 40 meV per Sc atom), ferromagnetic fcc Ni and fcc Al.", "Our list of phases has no other structure of this formula, so none was compared."], "caution": "Some of these results are doubtful; see the notes after them.", "values": {"formation_energy_eV_per_atom": -0.604, "energy_above_hull_meV_per_atom": 13, "cohesive_energy_eV_per_atom": 4.52, "band_gap_eV": 0.0, "states_at_fermi_level_per_eV_per_atom": 0.67, "unenhanced_sommerfeld_coefficient_mJ_per_K2_per_mol_of_atoms": 1.58, "density_g_per_cm3": 3.82, "volume_Å3_per_atom": 16.61, "magnetic_order": "ferromagnetic", "kind_of_order_is_decided_in_this_method": false, "net_moment_μB_per_formula_unit": 0.97, "dimensions_of_bonding": 3, "is_polar": false, "nearest_neighbours_Å": {"Ni–Al": 2.56, "Sc–Al": 2.99}, "neighbours": {"Sc": "9 Al (3 at 2.99 and 6 at 3.07 Å), 3 Ni at 3.10 Å and 4 Sc (1 at 3.10 and 3 at 3.22 Å)", "Ni": "6 Al at 2.56 Å and 6 Sc at 3.10 Å [icosahedron]", "Al": "2 Ni at 2.56 Å, 4 Al (2 at 2.63 and 2 at 2.66 Å) and 6 Sc (2 at 2.99 and 4 at 3.07 Å) [icosahedron]"}, "lowest_mixture_of_other_formulas": [{"formula": "ScNiAl2", "space_group": "Cmcm", "share_of_atoms": 0.667, "formation_energy_eV_per_atom": -0.686, "structure_is_from": "the Materials Project"}, {"formula": "ScAl", "space_group": "Pbam", "share_of_atoms": 0.333, "formation_energy_eV_per_atom": -0.479, "structure_is_from": "OQMD"}], "energy_above_that_mixture_meV_per_atom": 13}, "structure": {"cell": {"a": 5.289, "c": 8.227}, "sites": [["Sc", "4f", "1/3", "2/3", 0.0616], ["Ni", "2a", 0, 0, 0], ["Al", "6h", 0.8344, 0.6688, 0.25]], "relaxed_in": "r²SCAN", "before_relaxation": {"source": "a calculated one from the Alexandria database", "space_group": "P6_3/mmc", "cell": {"a": 5.315, "c": 8.269}, "sites": [["Sc", "4f", "1/3", "2/3", 0.0614], ["Ni", "2a", 0, 0, 0], ["Al", "6h", 0.834, 0.668, 0.25]]}}, "notes_on_the_results": {"notes": ["Another state ties with parallel spins, which are shown by convention.", "The relaxed crystal is itself among the listed phases, one from Alexandria.", "The magnetic order is undecided, since the lowest states are too close to rank with confidence. DFT often gives a metal weak moments that the real one lacks, so this one's may not be real."]}, "run_times": {"relaxation_and_ground_state": ["The learned potential PET-OMat, first guess at the structure, which DFT may not use (12 atoms): 10 s on 4 vCPUs (AMD EPYC).", "r²SCAN single point, 5 runs (12 atoms): from 10 s (320 k-points, light settings) to 59 s (320 k-points, spin-polarised, light settings) on 4 vCPUs (AMD EPYC), summing to 2.0 min.", "r²SCAN single point, 7 runs (spin-polarised): from 9 s (12 atoms, 320 k-points, light settings) to 58 s (24 atoms, 160 k-points, light settings) on 16 vCPUs (AMD EPYC), summing to 3.8 min.", "r²SCAN relaxation (12 atoms, 245 k-points, spin-polarised, 5 steps): 13 s on 16 vCPUs (AMD EPYC).", "r²SCAN single point with band energies (12 atoms, 600 k-points, bands at 112 k-points, spin-polarised): 18 s on 16 vCPUs (AMD EPYC).", "Together these used 78 vCPU-minutes."]}}